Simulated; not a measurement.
{"series": "Knocking F, kicked with any ligands of its own, off bare amorphous InGaZnO₄, along the normal, after a modification (added HF)", "what_changes": "the coverage, and with it the site", "about": "These values are gathered from the members' own records, and the series may have further members that aren't given here. A pair of members is compared in the methods that have both. The methods disagree on it if two put it in opposite orders, each by more than any stated margin, and it's otherwise too close to tell if one is within that margin. Signs are counted likewise. A percentage is null where the mean size is within the margin. Agreement between methods doesn't show that they're right.", "quantities": [{"quantity": "the least kick that takes it off, in eV", "methods_and_checks": ["Molecular dynamics in r²SCAN in VASP, on few k-points, with each threshold found to within 3%. Where surfaces are compared, each has one site, chosen for its few bonds to the host, and beside a foreign atom if any is. It needn't be the easiest site. A group's atoms all get the same velocity, and the threshold for a recoil of just one of them could be quite different. A sample was searched again in other functionals. Three thresholds in r²SCAN were checked against electron-beam damage. A threshold's largest part is the energy to free an atom, which was checked by 24 elements' cohesive energies, without zero-point or spin–orbit terms. In r²SCAN those are a mean of 0.36 eV (6%) off, and the differences between elements 0.51 eV (25%), of which 94% have the right sign. The three thresholds meet the marks that were set beforehand, and those differences miss theirs, of 20%. Neither check has a surface of this sort, so it's unchecked."], "members": [{"member": "2 in the cell, or 1.7 per nm²: F from atom 95, with 1 bond to Ga", "r²SCAN": 6.33}, {"member": "4 in the cell, or 3.4 per nm²: F from atom 95, with 1 bond to In", "note": "After a weaker kick it comes back while moving fast sideways, and might then bounce off. Its own record lists doubts.", "r²SCAN": 6.27}]}, {"quantity": "the frozen removal energy, in eV", "methods_and_checks": ["In VASP, on few k-points. The energy to take the kicked atoms far away with every atom frozen, theirs and the slab's, as single points on the r²SCAN structure. The slab and the free atoms are each neutral, and each the lowest that a few starting spins led to. The other methods start from r²SCAN's electronic states, and only rVV10 has long-range dispersion. Nothing relaxes, so it's more than a desorption energy. It can't be measured."], "members": [{"member": "2 in the cell, or 1.7 per nm²: F from atom 95, with 1 bond to Ga", "r²SCAN": 5.64, "r²SCAN+rVV10": 5.68, "PBEsol": 5.88, "RPBE": 5.34, "HSE06": 5.59}, {"member": "4 in the cell, or 3.4 per nm²: F from atom 95, with 1 bond to In", "note": "Its own record lists doubts.", "r²SCAN": 5.29, "r²SCAN+rVV10": 5.33, "PBEsol": 5.35, "RPBE": 4.88, "HSE06": 5.17}], "agreement": {"margin": 0.1, "all methods": {"on_each_member's_sign": {"agree": 2, "disagree": 0}, "on_each_pair's_order": {"agree": 1, "disagree": 0}}, "r²SCAN+rVV10 against r²SCAN": {"on_each_member's_sign": {"agree": 2, "disagree": 0}, "on_each_pair's_order": {"agree": 1, "disagree": 0}, "mean_difference": 0.04, "mean_absolute_difference_as_percent_of_the_mean_size": 0.7, "mean_absolute_difference_in_changes_between_members_as_percent_of_their_mean_size": 0.0}, "PBEsol against r²SCAN": {"on_each_member's_sign": {"agree": 2, "disagree": 0}, "on_each_pair's_order": {"agree": 1, "disagree": 0}, "mean_difference": 0.15, "mean_absolute_difference_as_percent_of_the_mean_size": 2.7, "mean_absolute_difference_in_changes_between_members_as_percent_of_their_mean_size": 51.4}, "RPBE against r²SCAN": {"on_each_member's_sign": {"agree": 2, "disagree": 0}, "on_each_pair's_order": {"agree": 1, "disagree": 0}, "mean_difference": -0.355, "mean_absolute_difference_as_percent_of_the_mean_size": 6.5, "mean_absolute_difference_in_changes_between_members_as_percent_of_their_mean_size": 31.4}, "HSE06 against r²SCAN": {"on_each_member's_sign": {"agree": 2, "disagree": 0}, "on_each_pair's_order": {"agree": 1, "disagree": 0}, "mean_difference": -0.085, "mean_absolute_difference_as_percent_of_the_mean_size": 1.6, "mean_absolute_difference_in_changes_between_members_as_percent_of_their_mean_size": 20.0}}}]}